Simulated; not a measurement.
{"formula": "RbYZnSe3", "space_group": "Cmcm", "property": "relaxed structure and formation energy", "method": {"name": "r²SCAN+rVV10", "program": "dft"}, "notes": ["A learned potential took the relaxation's first steps, and DFT finished it. No distortion of lower symmetry was looked for, except any that an order of spins or orbitals brings, so the crystal may be unstable against one.", "The hull is built from a list of measured and predicted phases of these elements, in the same method. Most of those were relaxed by a learned potential and then loosely by DFT, which in a few left the potential's cell as it was.", "In our tests the cohesive energies of 22 transition metals missed by 0.4 eV per atom on average, and a compound carries its elements' errors in proportion.", "A label such as Se1 counts that element's sites, in the structure's order.", "The formation energy is relative to bcc Rb, hcp Y (ferromagnetic in r²SCAN+rVV10, unlike the real metal; the moments lower that metal by about 40 meV per Y atom), hcp Zn and trigonal Se.", "The gap in r²SCAN+rVV10 is typically 20 to 30% too narrow, by our tests."], "structure": {"cell": {"a": 4.117, "b": 15.002, "c": 10.884}, "sites": [["Rb", "4c", 0, 0.2565, 0.25], ["Y", "4a", 0, 0, 0], ["Zn", "4c", 0, 0.5398, 0.25], ["Se", "4c", 0, 0.9399, 0.25], ["Se", "8f", 0, 0.3749, 0.5609]], "relaxed_in": "r²SCAN+rVV10", "before_relaxation": {"source": "a calculated one from the Alexandria database", "space_group": "Cmcm", "cell": {"a": 4.162, "b": 15.576, "c": 11.018}, "sites": [["Rb", "4c", 0, 0.2537, 0.25], ["Y", "4a", 0, 0, 0], ["Zn", "4c", 0, 0.5359, 0.25], ["Se", "4c", 0, 0.9385, 0.25], ["Se", "8f", 0, 0.3796, 0.562]]}}, "values": {"formation_energy_eV_per_atom": -1.642, "energy_above_hull_meV_per_atom": 0, "cohesive_energy_eV_per_atom": 4.14, "band_gap_eV": 2.54, "gap_is_direct": false, "least_direct_gap_eV": 2.56, "density_g_per_cm3": 4.71, "volume_Å3_per_atom": 28.01, "magnetic_order": "none", "dimensions_of_bonding": 3, "is_polar": false, "nearest_neighbours_Å": {"Zn–Se": 2.42, "Y–Se": 2.86, "Rb–Se": 3.44}, "neighbours": {"Rb": "8 Se (2 at 3.44, 4 at 3.52 and 2 at 3.82 Å)", "Y": "6 Se (4 at 2.86 and 2 at 2.87 Å) [YSe₆ octahedron]", "Zn": "4 Se (2 at 2.42 and 2 at 2.55 Å) [ZnSe₄ tetrahedron, angles 108 to 116°]", "Se1": "2 Zn at 2.55 Å (108° apart), 2 Y at 2.87 Å and 2 Rb at 3.44 Å", "Se2": "1 Zn at 2.42 Å, 2 Y at 2.86 Å and 3 Rb (2 at 3.52 and 1 at 3.82 Å)"}, "shortest_distances_of_other_pairs_Å": {"Y–Zn": 3.46, "Rb–Zn": 3.85}, "lowest_mixture_of_other_formulas": [{"formula": "RbYSe2", "space_group": "R-3m", "share_of_atoms": 0.667, "formation_energy_eV_per_atom": -2.043, "structure_is_by_analogy": true}, {"formula": "ZnSe", "space_group": "F-43m", "share_of_atoms": 0.333, "formation_energy_eV_per_atom": -0.828, "structure_is_from": "the Materials Project"}], "energy_above_that_mixture_meV_per_atom": -4}, "notes_on_the_results": {"notes": ["Through its 6 Se, Y shares edges with 2 Y and 4 Zn, and corners with 2 Y (Y–Se–Y 143°). Through its 4 Se, Zn shares edges with 4 Y, and corners with 2 Zn (Zn–Se–Zn 108°). That count leaves out Rb.", "No other structure of this formula was found to lie lower.", "No moments survive from a start with parallel spins.", "The band gap is indirect, from Γ to the zone-boundary point k = (0, 1, 0). The least direct gap lies at Γ. Here k is in the reciprocal axes of the conventional cell."], "on_the_method": {"known_error": "On compounds with a large volume per atom in our tests, it missed measured formation enthalpies by 0.06 eV per atom and volumes by 1.7% on average. Its competing phases and elements may have used any of our builds. Put on one zero, their energies agreed within 0.13 meV per atom in nine of ten, but about one magnetic run in fifty ended in another state."}}, "run_times": {"relaxation_and_ground_state": ["The learned potential PET-MAD, first guess at the structure, which DFT may not use (12 atoms): 14 s on 4 vCPUs (Intel Xeon).", "r²SCAN+rVV10 single point, 2 runs (12 atoms): 17 s (120 k-points) and 20 s (48 k-points, spin-polarised) on 4 vCPUs (AMD EPYC).", "r²SCAN+rVV10 relaxation (12 atoms, 48 k-points, 6 steps): 9 s on 16 vCPUs (AMD EPYC).", "r²SCAN+rVV10 single point with band energies (12 atoms, 48 k-points, bands at 52 k-points): 10 s on 16 vCPUs (AMD EPYC).", "r²SCAN+rVV10 single point with band energies (12 atoms, 48 k-points, bands at 8 k-points): 11 s on 4 vCPUs (AMD EPYC).", "Together these used 9.2 vCPU-minutes."]}}